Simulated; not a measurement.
{"formula": "TlP5", "space_group": "Pmc2_1", "property": "Seebeck coefficient against doping and temperature", "of": {"carriers": "holes"}, "method": {"name": "Boltzmann equation at a constant relaxation time, on HSE06's bands with spin–orbit coupling, as our own script fitted them to its levels and r²SCAN's", "program": "The DFT code and BoltzTraP2 26.3.1", "known_error": "In our only tests with gaps over 1 eV in r²SCAN, on three oxides and TiCoSb, whose gaps reach 2.2 eV, it fell short of all 14 measured coefficients, typically by a third. Our checks add no k-points between the lines that a note describes, so a value can occasionally be off by several times what they show, above all where many bands cross near an edge, as in a supercell."}, "notes": ["Each mass is that of one parabolic band with as many holes and the same conductivity or Seebeck coefficient.", "The values without an axis are for grains of all orientations side by side.", "While one sign of carrier conducts, the coefficient depends on how the relaxation time changes with energy, and not on its length. The second set of values has scattering in proportion to the density of states, which in doped crystals missed measurements by more, nearly always falling short, and sometimes had the wrong sign.", "Doping only moves the Fermi level in the static crystal's bands, which is crude at 10²¹ per cm³. Phonon drag and polarons are left out, and whether the crystal can be so doped or so heated isn't calculated.", "The remaining notes are on the crystal's structure and ground state.", "The gap in r²SCAN is typically 20 to 30% too narrow, by our tests."], "caution": "Some of these results are doubtful; see the notes after them.", "structure": {"cell": {"a": 6.507, "b": 7.106, "c": 12.334}, "sites": [["Tl", "2a", 0, 0.0247, 0], ["Tl", "2b", 0.5, 0.2223, 0.3412], ["P", "2a", 0, 0.3483, 0.8313], ["P", "2a", 0, 0.3521, 0.2992], ["P", "2a", 0, 0.3877, 0.1266], ["P", "2b", 0.5, 0.1805, 0.9817], ["P", "2b", 0.5, 0.352, 0.834], ["P", "2b", 0.5, 0.3851, 0.1125], ["P", "4c", 0.2499, 0.2248, 0.7329], ["P", "4c", 0.2466, 0.4107, 0.5833]], "relaxed_in": "r²SCAN", "starting_structure": "a measured one from the Crystallography Open Database"}, "values": {"net_doping_per_cm3": [1e+18, 1e+19, 1e+20, 1e+21], "seebeck_coefficient_microvolt_per_K": {"300 K": [588, 391, 203, 87], "600 K": [701, 503, 309, 139], "900 K": [754, 556, 360, 172]}, "seebeck_coefficient_with_scattering_by_density_of_states_microvolt_per_K": {"300 K": [530, 331, 132, 37], "600 K": [617, 419, 225, 77], "900 K": [681, 483, 288, 117]}, "seebeck_coefficient_by_axis_microvolt_per_K": {"a": {"300 K": [620, 422, 235, 102], "600 K": [727, 529, 333, 150], "900 K": [768, 570, 372, 177]}, "b": {"300 K": [586, 388, 196, 61], "600 K": [678, 480, 285, 115], "900 K": [731, 533, 337, 152]}, "c": {"300 K": [539, 340, 146, 71], "600 K": [654, 457, 266, 140], "900 K": [744, 547, 354, 192]}}, "conductivity_over_relaxation_time_1e18_per_ohm_m_s": {"300 K": [0.021, 0.21, 2.1, 15], "600 K": [0.017, 0.17, 1.6, 14], "900 K": [0.014, 0.14, 1.4, 12]}, "conductivity_over_relaxation_time_by_axis_1e18_per_ohm_m_s": {"a": {"300 K": [0.026, 0.26, 2.7, 28], "600 K": [0.027, 0.27, 2.7, 26], "900 K": [0.024, 0.24, 2.4, 23]}, "b": {"300 K": [0.023, 0.23, 2.2, 14], "600 K": [0.016, 0.16, 1.6, 12], "900 K": [0.012, 0.12, 1.2, 9.6]}, "c": {"300 K": [0.015, 0.15, 1.3, 4.3], "600 K": [0.0078, 0.077, 0.71, 4.5], "900 K": [0.0056, 0.056, 0.54, 4.5]}}, "undoped_seebeck_coefficient_microvolt_per_K": {"900 K": -247}, "undoped_seebeck_coefficient_with_scattering_by_density_of_states_microvolt_per_K": {"900 K": -620}, "undoped_seebeck_coefficient_by_axis_microvolt_per_K": {"a": {"900 K": 407}, "b": {"900 K": -330}, "c": {"900 K": -793}}, "undoped_conductivity_over_relaxation_time_1e18_per_ohm_m_s": {"900 K": 0.00027}, "undoped_conductivity_over_relaxation_time_by_axis_1e18_per_ohm_m_s": {"a": {"900 K": 0.00027}, "b": {"900 K": 0.00026}, "c": {"900 K": 0.00029}}, "undoped_carriers_of_each_sign_per_cm3": {"900 K": 7300000000000000.0}, "fermi_level_below_the_valence_band_top_eV": {"300 K": [-0.11, -0.05, 0.02, 0.13], "600 K": [-0.29, -0.17, -0.05, 0.11], "900 K": [-0.5, -0.32, -0.14, 0.07]}, "conductivity_mass_in_electron_masses": {"300 K": [1.3, 1.3, 1.4, 1.8], "600 K": [1.7, 1.7, 1.7, 2.0], "900 K": [2.0, 2.0, 2.0, 2.3]}, "seebeck_mass_in_electron_masses": {"300 K": [2.1, 2.1, 2.1, 3.1], "600 K": [2.5, 2.5, 2.5, 2.7], "900 K": [2.5, 2.5, 2.5, 2.5]}, "highest_power_factor_over_relaxation_time_1e10_W_per_m_K2_s": {"300 K": 12, "600 K": 27, "900 K": 37}, "doping_at_that_power_factor_per_cm3": {"300 K": 1e+21, "600 K": 8e+20, "900 K": 1e+21}, "seebeck_coefficient_at_that_power_factor_microvolt_per_K": {"300 K": 87, "600 K": 152, "900 K": 172}, "with_a_coefficient_of_at_least_100_microvolt_per_K": {"highest_power_factor_over_relaxation_time_1e10_W_per_m_K2_s": {"300 K": 11}, "doping_at_that_power_factor_per_cm3": {"300 K": 7e+20}, "seebeck_coefficient_at_that_power_factor_microvolt_per_K": {"300 K": 101}}, "gap_of_these_bands_eV": 1.67}, "ground_state": {"method": "r²SCAN", "program": "dft", "energy_above_hull_meV_per_atom": 0, "magnetic_order": "none"}, "notes_on_the_results": {"notes": ["The bands are r²SCAN's, corrected by a fit to HSE06's own levels at 47 k-points. Near the edges the fit misses a point that is left out of it by about 6 meV, on average.", "The bands have a gap of 1.67 eV, against a gap of 1.35 eV in r²SCAN with spin–orbit coupling.", "The sums count the calculated bands' states within 1.2 eV of the band edges, with BoltzTraP2's limit on the Fermi function's argument (fd._FD_XMAX) set to 60. For the second set, our script finds the mean squared velocity at each energy in bins of 0.005 meV, on up to eight randomly shifted k-meshes.", "BoltzTraP2 interpolated the bands from 828 k-points that symmetry leaves distinct, and misses further points near the edges by about 1 meV. The crystal's lattice planes lie up to 12.3 Å apart, so each k-point near a band edge was put on a line of 16 across the zone, at right angles to those planes. As a check, the sums were repeated with lines of half as many, and with a Fourier series that is smoother from one line to the next, each time with other random shifts. That changes the given tables of Seebeck coefficients and conductivities by 4% or less, with a coefficient's size taken as at least 86 μV/K and at most 500.", "The undoped values hang on the gap, and the coefficient above all on the assumption that electrons and holes have the same relaxation time. At 900 K they hold only for a perfect crystal, since a real one's defects can outnumber so few carriers. At 300 and 600 K so few carriers cross the gap that they aren't given.", "The highest power factor is sought among the dopings of 10¹⁷ to 10²¹ per cm³ that give the coefficient the carriers' own sign, and leave the Fermi level within 0.5 eV of the gap. At 300 and 900 K it is still rising at one of those limits. At 300 K its coefficient is under 100 μV/K in size, so the carriers' own conduction of heat would leave a poor thermoelectric.", "The remaining notes are on the crystal's structure and ground state.", "Its volume ends 5% larger than in the measured structure from which it began, which is beyond the usual error."]}, "run_times": {"this_property": ["r²SCAN+SOC single point with band energies, 8 runs (24 atoms, 18 k-points): from 13 s (bands at 4 k-points) to 2.4 min (bands at 62 k-points) on 16 vCPUs, summing to 9.8 min.", "Gaussian-process model of a hybrid's correction to the bands, 4 runs: 2 to 4 s each on 4 vCPUs (AMD EPYC), summing to 12 s.", "HSE06+SOC single point with band energies, 4 runs (24 atoms, 8 k-points, light settings): from 2.1 min (bands at 9 k-points) to 4.9 min (bands at 12 k-points) on 32 vCPUs, summing to 12 min.", "r²SCAN+SOC single point with band energies, 7 runs (24 atoms, 18 k-points): from 1.7 min to 7.6 min (both of those: bands at 85 k-points) on 16 vCPUs (Intel Xeon), summing to 31 min.", "BoltzTraP2, band interpolation and Boltzmann transport, 3 runs (24 atoms, 34 bands): from 17 s (431 irreducible k-points) to 22 s (828 irreducible k-points) on 4 vCPUs (AMD EPYC), summing to 58 s.", "Together these used 17 vCPU-hours."]}}